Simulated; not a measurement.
{"formula": "ZnV3O7", "space_group": "Pnma", "property": "band gap and magnetic moments under pressure", "method": {"name": "r²SCAN+U (U = 1 eV on V), from cells of slightly less and more volume with the shape and atoms relaxed, at 0 K", "program": "dft", "known_error": "In our tests of r²SCAN on nine mostly stiff crystals without moments, the gap's dE/d ln V was on average 1.0 eV from the measured one and its dE/dP 7 meV per GPa, though a soft crystal's error per GPa can be many times that, and those tests say nothing of a magnet's slopes."}, "notes": ["The remaining notes are on the crystal's structure and ground state.", "r²SCAN+U can choose the wrong magnetic order, or give one to a crystal that really has none.", "A U can give moments to a compound with one d electron that really has none, as it does the metal SrVO₃, and VO₂, whose ions really pair."], "caution": "Some of these results are doubtful; see the notes after them.", "values": {"gap_slope_with_pressure_meV_per_GPa": null, "gap_slope_with_log_volume_eV": null, "least_direct_gap_slope_with_log_volume_eV": null, "log_moment_slope_with_log_volume": 0.15, "hydrostatic_bulk_modulus_GPa": 76.3}, "structure": {"cell": {"a": 9.985, "b": 10.087, "c": 5.322}, "sites": [["Zn", "4c", 0.0611, 0.25, 0.1165], ["V", "4c", 0.2818, 0.25, 0.7246], ["V", "8d", 0.1851, 0.5295, 0.7338], ["O", "4c", 0.4451, 0.25, 0.707], ["O", "8d", 0.0353, 0.5954, 0.7374], ["O", "8d", 0.2094, 0.1211, 0.9714], ["O", "8d", 0.219, 0.1145, 0.5016]], "relaxed_in": "r²SCAN+U (U = 1 eV on V)", "starting_structure": "a calculated one from the Alexandria database"}, "ground_state": {"method": "r²SCAN+U", "program": "dft", "energy_above_hull_meV_per_atom": 40, "band_gap_eV": 1.79, "magnetic_order": "ferromagnetic"}, "notes_on_the_results": {"notes": ["With 2% less and more volume (steps of 0.02 in ln V), and the shape and atoms relaxed, in the same magnetic order, the pressure changes by +1.56 and −1.50 GPa, which is a bulk modulus of 76.3 GPa. Each 1% of volume changes a by 0.51%, b by 0.15% and c by 0.34%.", "The r²SCAN+U gap changes by −36 meV when squeezed and by +28 meV when stretched. Those make no single slope. The squeezed side alone gives a dE/d ln V of 1.80 eV and the stretched side 1.40, and neither counts as a result.", "The least direct gap changes by −28 meV when squeezed and by +15 meV when stretched. Those make no single slope. The squeezed side alone gives a dE/d ln V of 1.41 eV and the stretched side 0.76, and neither counts as a result.", "The integral of the spin density's size, which is 0.34 μB per atom, changes by −0.28% when squeezed and by +0.30% when stretched, so d ln m/d ln V is 0.15. The net moment doesn't change."]}, "run_times": {"this_property": ["r²SCAN+U relaxation in a fixed cell, 6 runs (44 atoms, 72 k-points, spin-polarised): from 50 s (2 steps) to 1.8 min (6 steps) on 16 vCPUs, summing to 8.1 min.", "r²SCAN+U single point with band energies, 3 runs (44 atoms, 72 k-points, spin-polarised): from 33 s (bands at 17 k-points) to 34 s (bands at 18 k-points) on 16 vCPUs, summing to 1.7 min.", "Together these used 2.6 vCPU-hours."]}}